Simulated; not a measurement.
{"formula": "CrFeP2", "space_group": "Pmc2_1", "property": "magnetic ground state among collinear orders", "method": {"name": "r²SCAN", "program": "dft", "known_error": "On metals of V to Ni other than oxides and halides in our tests, it told rightly whether a magnet has a net moment or is an antiferromagnet in 82 of 96, made strong magnets' net moments 14% too large on average, and gave moments to 13 of 22 that have no magnetic order. Its competing phases and elements may have used any of our builds. Put on one zero, their energies agreed within 0.13 meV per atom in nine of ten, but about one magnetic run in fifty ended in another state."}, "notes": ["The moments are spins alone, and a site's is that within a sphere whose radius is about 0.4 of its atom's shortest bond.", "A label such as P2 counts that element's sites, in the structure's order.", "r²SCAN puts the magnetic metals Cr, Fe and Co too low in energy beside many of their compounds, so one that has been made can seem unstable, most of all where that element is among its competing phases.", "Plain r²SCAN's moments in the antiferromagnetic metals that we tested were about right where the measured ones are large, but 1 to 2 μB too high where those are about 2 μB or less. Plain r²SCAN also gives moments, small or large, to many metals that have no magnetic order."], "caution": "Some of these results are doubtful; see the notes after them.", "structure": {"cell": {"a": 3.062, "b": 5.92, "c": 5.298}, "sites": [["Cr", "2a", 0, 0.0483, 0], ["Fe", "2b", 0.5, 0.4465, 0.0116], ["P", "2a", 0, 0.3234, 0.3158], ["P", "2b", 0.5, 0.1921, 0.6941]], "relaxed_in": "r²SCAN", "starting_structure": "a calculated one from the Materials Project"}, "values": {"magnetic_order": "antiferromagnetic", "kind_of_order_is_decided_in_this_method": true, "net_moment_μB_per_formula_unit": 0.0, "site_moments_μB": {"Cr": [1.58, -1.58], "Fe": [1.46, -1.46], "P2": [0.07, -0.07]}, "list_of_orders": [{"order": "the ground state's order (spins opposed in none of the Cr–Cr pairs at 2.69 Å, all of the Fe–Fe pairs at 2.70 Å, none of the Cr–Fe pairs at 2.79 Å and none of the Cr–Cr pairs at 3.07 Å)", "energy_meV_per_magnetic_atom": -21}, {"order": "parallel spins (0.9 μB on Fe)", "energy_meV_per_magnetic_atom": 0}, {"order": "spins opposed in none of the Cr–Cr pairs at 2.69 Å, all of the Fe–Fe pairs at 2.70 Å, half of the Cr–Fe pairs at 2.79 Å and none of the Cr–Cr pairs at 3.07 Å", "energy_meV_per_magnetic_atom": 7.3}, {"order": "spins opposed in all of the Cr–Cr pairs at 2.69 Å, none of the Fe–Fe pairs at 2.70 Å, none of the Cr–Fe pairs at 2.79 Å and none of the Cr–Cr pairs at 3.07 Å", "energy_meV_per_magnetic_atom": 34}, {"order": "Cr opposed to Fe (spins opposed in none of the Cr–Cr pairs at 2.69 Å, none of the Fe–Fe pairs at 2.70 Å, all of the Cr–Fe pairs at 2.79 Å and none of the Cr–Cr pairs at 3.07 Å) (0.9 μB on Fe)", "energy_meV_per_magnetic_atom": 61}]}, "ground_state": {"method": "r²SCAN", "program": "dft", "energy_above_hull_meV_per_atom": 40}, "notes_on_the_results": {"notes": ["By their coarse meshes of k-points, the list's energies can be several meV off.", "Spins are opposed in all of the Fe–Fe pairs at 2.72 Å and in none of the Cr–Fe pairs at 2.81 Å.", "This is the lowest state found from 27 collinear starts. The list's distances and energies, per Cr or Fe atom, are from rougher runs with fewer k-points, on the structure relaxed from parallel spins. With the two compared states relaxed and with the full k-points, this state lies 27 meV per Cr or Fe atom below parallel spins. The list leaves out further states, from +42 up."]}}